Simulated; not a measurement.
{"formula": "Ag3HfF7", "space_group": "Cm", "property": "point defect", "of": {"defect": "Sc on Hf's site"}, "method": {"name": "HSE06 supercell at one k-point, with the atoms held where r²SCAN left them after a search in PBEsol, and corrected for its size", "program": "VASP 6.6.1, with our DFT code for the band gap and the permittivities, and pydefect 0.10.1 for the correction", "known_error": "Only two deep acceptors' levels were checked, which were 0.06 and 0.13 eV deeper than measured; it binds localised holes less deeply than our study in r²SCAN, by up to 2 eV in the widest gaps."}, "notes": ["Charges from +1 to −1 were calculated, in a supercell of 55 atoms whose images lie 9.6 Å apart. There, at one mean-value k-point, away from Γ, VASP relaxed nine defect structures with PBEsol, and then, with r²SCAN, the best at each charge that the defect held. A relaxation stops, often at its first step in the second functional, once it is predicted to gain under 4 meV more in the first or 8 meV in the second, and that gain is counted. One that runs out of steps may have up to 50 meV left. The size correction (after Kumagai and Oba) uses a static permittivity of 7 to 35 by axis.", "Where Sc has a partly filled d or f shell, its levels are less sure, since its structures and spins come from semilocal functionals, and a hybrid too can misplace such a shell.", "Only the nearest neighbours are listed, so longer bonds may be left out.", "The remaining notes are on the crystal's structure and ground state.", "r²SCAN puts Cu's and Ag's filled d levels too high, so such a compound's gap is typically 1 to 2 eV too narrow, and can close."], "caution": "Some of these results are doubtful; see the notes after them.", "structure": {"cell": {"a": 7.723, "b": 7.587, "c": 6.26, "beta": 119.99}, "sites": [["Ag", "2a", 0, 0, 0], ["Ag", "4b", 0.0086, 0.2142, 0.6043], ["Hf", "2a", 0.5547, 0, 0.1056], ["F", "2a", 0.3402, 0, 0.2049], ["F", "2a", 0.6288, 0, 0.8291], ["F", "2a", 0.8664, 0, 0.2779], ["F", "4b", 0.1432, 0.2883, 0.3343], ["F", "4b", 0.364, 0.1878, 0.8619]], "relaxed_in": "r²SCAN", "starting_structure": "a calculated one from the Alexandria database"}, "values": {"host_band_gap_eV": 3.49, "stable_charges": [0, -1], "further_charges_may_be_stable": true, "transition_levels": [{"charges": "0/-1", "above_valence_band_eV": 1.01, "below_conduction_band_eV": 2.48}]}, "ground_state": {"method": "r²SCAN", "program": "our DFT code", "energy_above_hull_meV_per_atom": 14, "magnetic_order": "none"}, "notes_on_the_results": {"notes": ["VASP then ran HSE06 on two of the defect's structures and on the perfect cell, with the atoms held. Those are the states that were stable in r²SCAN or might become so, with any other spin that lay lowest in PBEsol but that neither of the two could hold, and the hybrid hasn't tested any other charge. The valence-band top is the perfect cell's highest level, moved by r²SCAN's step from its k-point to the true top, and the gap of 3.5 eV is HSE06's by our DFT code. These values leave out spin–orbit coupling, which narrows the ground state's gap by 0.09 eV.", "As the Fermi level rises through the gap, the defect's charge goes from 0 to −1. (0/−1) lies 1.01 eV above the valence-band top and 2.48 eV below the conduction-band bottom. No positive state was found to be stable in the gap (but no starting structure put a second hole into the first one's distortion).", "Counting from the valence-band top, the study from r²SCAN's energies, in the same gap, has (0/−1) at 2.05 eV. That study's energy at a charge of 0 isn't plain r²SCAN's, whose self-interaction tends to spread a carrier. The trapped hole's energy is taken from its orbital, as calculated in the same structure without that carrier.", "At a charge of −1, it has 7 F at 2.05 to 2.16 Å, where Hf had 7 F at 2.03 to 2.09 Å. At a charge of 0, with one unpaired electron and 61% of the atoms' spin on one Ag, it has 7 F at 2.03 to 2.30 Å, where Hf had 7 F at 2.03 to 2.09 Å.", "With self-interaction taken out, the study in r²SCAN traps a hole 2.05 eV from the valence-band top, at a charge of 0. Methods can differ by half an eV or more on such a carrier, even on one structure.", "HSE06 often makes so wide a gap too narrow, by a few tenths of an eV or, in the widest, by over 2 eV, so levels may lie further from one edge or both than is given, and one just inside the true gap may be missed."]}, "run_times": {"this_property": ["Our DFT code, r²SCAN single point (11 atoms, 60 k-points): 12 s on 4 vCPUs (AMD EPYC).", "Our DFT code, HSE06 single point with band energies (11 atoms, 60 k-points, bands at 3 k-points): 76 s on 16 vCPUs (AMD EPYC).", "Our DFT code, r²SCAN single point with band energies (11 atoms, 128 k-points, bands at 4 k-points): 19 s on 4 vCPUs (AMD EPYC).", "Our DFT code, r²SCAN DFPT Γ-point phonons, permittivity and Born charges with their ground state (11 atoms, 100 k-points, further k-points of its own for the field's response): 63 s on 16 vCPUs (AMD EPYC).", "pydefect, finite-size charge corrections, 20 runs: 2 to 3 s each on 4 vCPUs, summing to 52 s.", "Its runs, timed or not, include those on the perfect crystal, and the semilocal search for the defect's structures."]}}